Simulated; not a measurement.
{"formula": "Mg2Pd3In3", "space_group": "P6_3/mcm", "property": "plasma frequency and Fermi velocity", "method": {"name": "r²SCAN", "program": "The DFT code and BoltzTraP2 26.3.1", "known_error": "In our tests on 28 metals, its plasma frequencies missed the measured ones by 13% in the median and were mostly too high, most of all in the magnets Fe and FeSn, at 1.7 and 2.6 times the measured."}, "notes": ["BoltzTraP2 interpolated the bands from 396 irreducible k-points. The sums over the Fermi surface are at 300 K, without spin–orbit coupling. The plasma frequency is Drude's, unscreened. All electrons are taken to have one mean free path λ, which isn't calculated. Correlations that make electrons heavier are left out."], "values": {"plasma_frequency_eV": 4.65, "rms_fermi_velocity_1e5_m_per_s": 8.81, "resistivity_times_mean_free_path_1e-16_ohm_m2": 21.1, "lowest_plasma_frequency_eV": 4.63, "highest_plasma_frequency_eV": 4.7, "resistivity_times_mean_free_path_along_best_axis_1e-16_ohm_m2": 18.8, "resistivity_times_mean_free_path_along_worst_axis_1e-16_ohm_m2": 22.6}, "structure": {"cell": {"a": 7.765, "c": 5.681}, "sites": [["Mg", "4d", "1/3", "2/3", 0], ["Pd", "6g", 0.3978, 0, 0.25], ["In", "6g", 0.7499, 0, 0.25]], "relaxed_in": "r²SCAN", "starting_structure": "a calculated one from the Alexandria database"}, "ground_state": {"method": "r²SCAN", "program": "dft", "energy_above_hull_meV_per_atom": 40, "magnetic_order": "none"}, "notes_on_the_results": {"notes": ["The plasma frequency is 4.63 eV in the ab plane and 4.70 along c, with a root mean square of 4.65. On their own k-mesh, these sums have 0.20 states per eV and atom at the Fermi level.", "The resistivity times λ is 22.6 × 10⁻¹⁶ Ω m² in the ab plane and 18.8 along c, with a harmonic mean of 21.1."]}, "run_times": {"this_property": ["r²SCAN single point with band energies, 7 runs (16 atoms, 175 k-points): from 7 s (bands at 84 k-points) to 58 s (bands at 396 k-points) on 16 vCPUs, summing to 3.1 min.", "BoltzTraP2, band interpolation and Boltzmann transport, 4 runs (16 atoms, 7 bands): from 14 s (35 irreducible k-points) to 16 s (396 irreducible k-points) on 4 vCPUs (AMD EPYC), summing to 58 s.", "Together these used 53 vCPU-minutes."]}}